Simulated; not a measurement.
{"series": "Core levels after adsorption of water and the alcohols, ROH, on bare CoSi₂(111), ending in a Si–Co–Si trilayer", "what_changes": "the group R", "about": "These values are gathered from the members' own records, and the series may have further members that aren't given here. A pair of members is compared in the methods that have both. The methods disagree on it if two put it in opposite orders, each by more than any stated margin, and it's otherwise too close to tell if one is within that margin. Signs are counted likewise. A percentage is null where the mean size is within the margin. Agreement between methods doesn't show that they're right.", "quantities": [{"quantity": "O 1s binding energy from the Fermi level, in eV", "methods_and_checks": ["Plane-wave PAW DFT in VASP 6.6.1, as the difference of total energies with and without a core hole, corrected on a surface for the hole's periodic images. Each functional takes the same structure, which r²SCAN+rVV10 in our DFT code relaxed, mostly from a learned potential's proposal. Each element's binding energies are tied to one measured line, so the functionals' agreement on their size shows little, and it's their changes between members that test them. The runs have a frozen core, and on our test molecules r²SCAN's 2p shifts of Al, Si, P and S were on average 6 to 7% larger than all-electron PySCF's, by up to 0.6 eV, and some metals' were off by as large a share or more. A small shift whose initial- and final-state parts nearly cancel can be off by a larger one. A member with unlike atoms of an element gives the sort that its note names. Unless the quantity names an element, that atom can be of another element from one member to the next, as the one that binds comes first. Outside metals each face has its own zero, its vacuum level, so a change of binding energy between faces includes that of their potentials, and spectra wouldn't show it as it stands. Members can differ in their site and coverage, and their own records have the known errors."], "members": [{"member": "H2O", "note": "1s of O in H2O, bonded to 2 H, and to Si of the surface; its sort is unchecked against measurements", "r²SCAN": 534.11, "RPBE": 534.02, "PBEsol": 534.01}, {"member": "MeOH", "note": "1s of O in MeOH, bonded to H and C, and to Si of the surface; its sort is unchecked against measurements", "r²SCAN": 534.23, "RPBE": 534.16, "PBEsol": 534.2}, {"member": "EtOH", "note": "1s of O in EtOH, bonded to H and C, and to Si of the surface; its sort is unchecked against measurements", "r²SCAN": 534.15, "RPBE": 534.1, "PBEsol": 534.14}, {"member": "iPrOH", "note": "1s of O in iPrOH, bonded to H and C, and to Si of the surface; its sort is unchecked against measurements", "r²SCAN": 534.02, "RPBE": 533.98, "PBEsol": 534.02}, {"member": "tBuOH", "note": "1s of O in tBuOH, bonded to H and C, and to Si of the surface; its sort is unchecked against measurements", "r²SCAN": 533.44, "RPBE": 533.41, "PBEsol": 533.47}], "agreement": {"margin": 0.1, "all methods": {"on_each_member's_sign": {"agree": 5, "disagree": 0}, "on_each_pair's_order": {"agree": 7, "disagree": 0, "too_close_to_tell": 3}}, "RPBE against r²SCAN": {"on_each_member's_sign": {"agree": 5, "disagree": 0}, "on_each_pair's_order": {"agree": 7, "disagree": 0, "too_close_to_tell": 3}, "mean_difference": -0.056, "mean_absolute_difference_as_percent_of_the_mean_size": 0.0, "mean_absolute_difference_in_changes_between_members_as_percent_of_their_mean_size": 8.8}, "PBEsol against r²SCAN": {"on_each_member's_sign": {"agree": 5, "disagree": 0}, "on_each_pair's_order": {"agree": 7, "disagree": 0, "too_close_to_tell": 3}, "mean_difference": -0.022, "mean_absolute_difference_as_percent_of_the_mean_size": 0.0, "mean_absolute_difference_in_changes_between_members_as_percent_of_their_mean_size": 17.0}}}, {"quantity": "shift of the named atom's line from the free molecule's, in eV", "methods_and_checks": ["Plane-wave PAW DFT in VASP 6.6.1, as the difference of total energies with and without a core hole, corrected on a surface for the hole's periodic images. Each functional takes the same structure, which r²SCAN+rVV10 in our DFT code relaxed, mostly from a learned potential's proposal. Each element's binding energies are tied to one measured line, so the functionals' agreement on their size shows little, and it's their changes between members that test them. The runs have a frozen core, and on our test molecules r²SCAN's 2p shifts of Al, Si, P and S were on average 6 to 7% larger than all-electron PySCF's, by up to 0.6 eV, and some metals' were off by as large a share or more. A small shift whose initial- and final-state parts nearly cancel can be off by a larger one. A member with unlike atoms of an element gives the sort that its note names. Unless the quantity names an element, that atom can be of another element from one member to the next, as the one that binds comes first. Outside metals each face has its own zero, its vacuum level, so a change of binding energy between faces includes that of their potentials, and spectra wouldn't show it as it stands. Members can differ in their site and coverage, and their own records have the known errors."], "members": [{"member": "H2O", "note": "1s of O in H2O, bonded to 2 H, and to Si of the surface; counted from free H2O's O bonded to 2 H; its sort is unchecked against measurements", "r²SCAN": -0.5, "RPBE": -0.82, "PBEsol": -0.69}, {"member": "MeOH", "note": "1s of O in MeOH, bonded to H and C, and to Si of the surface; counted from free MeOH's O bonded to H and C; its sort is unchecked against measurements", "r²SCAN": 0.42, "RPBE": 0.13, "PBEsol": 0.22}, {"member": "EtOH", "note": "1s of O in EtOH, bonded to H and C, and to Si of the surface; counted from free EtOH's O bonded to H and C; its sort is unchecked against measurements", "r²SCAN": 0.68, "RPBE": 0.43, "PBEsol": 0.51}, {"member": "iPrOH", "note": "1s of O in iPrOH, bonded to H and C, and to Si of the surface; counted from free iPrOH's O bonded to H and C; its sort is unchecked against measurements", "r²SCAN": 0.82, "RPBE": 0.58, "PBEsol": 0.66}, {"member": "tBuOH", "note": "1s of O in tBuOH, bonded to H and C, and to Si of the surface; counted from free tBuOH's O bonded to H and C; its sort is unchecked against measurements", "r²SCAN": 0.45, "RPBE": 0.24, "PBEsol": 0.33}], "agreement": {"margin": 0.1, "all methods": {"on_each_member's_sign": {"agree": 5, "disagree": 0}, "on_each_pair's_order": {"agree": 9, "disagree": 0, "too_close_to_tell": 1}}, "RPBE against r²SCAN": {"on_each_member's_sign": {"agree": 5, "disagree": 0}, "on_each_pair's_order": {"agree": 9, "disagree": 0, "too_close_to_tell": 1}, "mean_difference": -0.262, "mean_absolute_difference_as_percent_of_the_mean_size": 45.6, "mean_absolute_difference_in_changes_between_members_as_percent_of_their_mean_size": 9.3}, "PBEsol against r²SCAN": {"on_each_member's_sign": {"agree": 5, "disagree": 0}, "on_each_pair's_order": {"agree": 9, "disagree": 0, "too_close_to_tell": 1}, "mean_difference": -0.168, "mean_absolute_difference_as_percent_of_the_mean_size": 29.3, "mean_absolute_difference_in_changes_between_members_as_percent_of_their_mean_size": 6.6}}}, {"quantity": "shift from the substrate's own line, of a surface atom that the species has changed, in eV", "methods_and_checks": ["Plane-wave PAW DFT in VASP 6.6.1, as the difference of total energies with and without a core hole, corrected on a surface for the hole's periodic images. Each functional takes the same structure, which r²SCAN+rVV10 in our DFT code relaxed, mostly from a learned potential's proposal. Each element's binding energies are tied to one measured line, so the functionals' agreement on their size shows little, and it's their changes between members that test them. The runs have a frozen core, and on our test molecules r²SCAN's 2p shifts of Al, Si, P and S were on average 6 to 7% larger than all-electron PySCF's, by up to 0.6 eV, and some metals' were off by as large a share or more. A small shift whose initial- and final-state parts nearly cancel can be off by a larger one. A member with unlike atoms of an element gives the sort that its note names. Unless the quantity names an element, that atom can be of another element from one member to the next, as the one that binds comes first. Outside metals each face has its own zero, its vacuum level, so a change of binding energy between faces includes that of their potentials, and spectra wouldn't show it as it stands. Members can differ in their site and coverage, and their own records have the known errors."], "members": [{"member": "H2O", "note": "2p3/2 of surface Si bonded to 3 Co and 3 Si, and to O of the species; its sort is unchecked against measurements", "r²SCAN": 0.17, "RPBE": 0.13, "PBEsol": 0.15}, {"member": "MeOH", "note": "2p3/2 of surface Si bonded to 3 Co and 3 Si, and to O of the species; its sort is unchecked against measurements", "r²SCAN": 0.22, "RPBE": 0.19, "PBEsol": 0.19}, {"member": "EtOH", "note": "2p3/2 of surface Si bonded to 3 Co and 3 Si, and to O of the species; its sort is unchecked against measurements", "r²SCAN": 0.27, "RPBE": 0.23, "PBEsol": 0.23}, {"member": "iPrOH", "note": "2p3/2 of surface Si bonded to 3 Co and 3 Si, and to O of the species; its sort is unchecked against measurements", "r²SCAN": 0.29, "RPBE": 0.25, "PBEsol": 0.25}, {"member": "tBuOH", "note": "2p3/2 of surface Si bonded to 3 Co and 3 Si, and to O of the species; its sort is unchecked against measurements", "r²SCAN": 0.27, "RPBE": 0.23, "PBEsol": 0.24}], "agreement": {"margin": 0.1, "all methods": {"on_each_member's_sign": {"agree": 5, "disagree": 0}, "on_each_pair's_order": {"agree": 0, "disagree": 0, "too_close_to_tell": 10}}, "RPBE against r²SCAN": {"on_each_member's_sign": {"agree": 5, "disagree": 0}, "on_each_pair's_order": {"agree": 1, "disagree": 0, "too_close_to_tell": 9}, "mean_difference": -0.038, "mean_absolute_difference_as_percent_of_the_mean_size": 15.6, "mean_absolute_difference_in_changes_between_members_as_percent_of_their_mean_size": null}, "PBEsol against r²SCAN": {"on_each_member's_sign": {"agree": 5, "disagree": 0}, "on_each_pair's_order": {"agree": 0, "disagree": 0, "too_close_to_tell": 10}, "mean_difference": -0.032, "mean_absolute_difference_as_percent_of_the_mean_size": 13.1, "mean_absolute_difference_in_changes_between_members_as_percent_of_their_mean_size": null}}}, {"quantity": "C 1s binding energy from the Fermi level, in eV", "methods_and_checks": ["Plane-wave PAW DFT in VASP 6.6.1, as the difference of total energies with and without a core hole, corrected on a surface for the hole's periodic images. Each functional takes the same structure, which r²SCAN+rVV10 in our DFT code relaxed, mostly from a learned potential's proposal. Each element's binding energies are tied to one measured line, so the functionals' agreement on their size shows little, and it's their changes between members that test them. The runs have a frozen core, and on our test molecules r²SCAN's 2p shifts of Al, Si, P and S were on average 6 to 7% larger than all-electron PySCF's, by up to 0.6 eV, and some metals' were off by as large a share or more. A small shift whose initial- and final-state parts nearly cancel can be off by a larger one. A member with unlike atoms of an element gives the sort that its note names. Unless the quantity names an element, that atom can be of another element from one member to the next, as the one that binds comes first. Outside metals each face has its own zero, its vacuum level, so a change of binding energy between faces includes that of their potentials, and spectra wouldn't show it as it stands. Members can differ in their site and coverage, and their own records have the known errors."], "members": [{"member": "MeOH", "note": "1s of C in MeOH, bonded to 3 H and O; its sort is unchecked against measurements", "r²SCAN": 286.76, "RPBE": 286.67, "PBEsol": 286.61}, {"member": "EtOH", "note": "1s of C in EtOH, bonded to 2 H, O and C; its sort is unchecked against measurements", "r²SCAN": 286.86, "RPBE": 286.78, "PBEsol": 286.76}, {"member": "iPrOH", "note": "1s of C in iPrOH, bonded to H, O and 2 C; its sort is unchecked against measurements", "r²SCAN": 286.87, "RPBE": 286.79, "PBEsol": 286.82}, {"member": "tBuOH", "note": "1s of C in tBuOH, bonded to 3 C and O; its sort is unchecked against measurements", "r²SCAN": 286.97, "RPBE": 286.9, "PBEsol": 286.98}], "agreement": {"margin": 0.1, "all methods": {"on_each_member's_sign": {"agree": 4, "disagree": 0}, "on_each_pair's_order": {"agree": 3, "disagree": 0, "too_close_to_tell": 3}}, "RPBE against r²SCAN": {"on_each_member's_sign": {"agree": 4, "disagree": 0}, "on_each_pair's_order": {"agree": 3, "disagree": 0, "too_close_to_tell": 3}, "mean_difference": -0.08, "mean_absolute_difference_as_percent_of_the_mean_size": 0.0, "mean_absolute_difference_in_changes_between_members_as_percent_of_their_mean_size": 9.4}, "PBEsol against r²SCAN": {"on_each_member's_sign": {"agree": 4, "disagree": 0}, "on_each_pair's_order": {"agree": 3, "disagree": 0, "too_close_to_tell": 3}, "mean_difference": -0.0725, "mean_absolute_difference_as_percent_of_the_mean_size": 0.0, "mean_absolute_difference_in_changes_between_members_as_percent_of_their_mean_size": 82.8}}}]}